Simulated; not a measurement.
{"formula": "Cu2CdGeTeSe3", "space_group": "Cm", "property": "point defect", "of": {"defect": "Ge vacancy"}, "method": {"name": "r²SCAN+rVV10 supercell at one k-point, searched from several starting structures in PBEsol, corrected for its size, and set against HSE06's band edges", "program": "VASP 6.6.1, with our DFT code for the band edges and the permittivity, and pydefect 0.10.1 for the correction"}, "notes": ["The remaining notes are on the crystal's structure and ground state.", "The ground state's two gaps alone don't show whether spin–orbit coupling has inverted the bands.", "r²SCAN+rVV10 puts Cu's and Ag's filled d levels too high, so such a compound's gap is typically 0.6 to 1.1 eV too narrow, and can close."], "caution": "Some of these results are doubtful; see the notes after them.", "values": {"host_band_gap_eV": 0.8, "stable_charges": null, "transition_levels": [{"charges": "0/-1", "above_valence_band_eV": null, "below_conduction_band_eV": null}, {"charges": "-1/-2", "above_valence_band_eV": 0.6, "below_conduction_band_eV": 0.2}], "formation_energy_with_fermi_level_at_valence_band_top_eV": {"+2": 2.12, "0": null, "-1": 2.85, "-2": 3.45, "-3": 4.69}, "formation_energy_with_fermi_level_in_mid_gap_eV": 2.46, "growth_for_these_energies": {"favours_the_defect": "most", "chemical_potentials_from_elements_at_0_K_eV": {"Ge": -0.06}, "in_equilibrium_with": ["the phases into which the crystal would decompose, in its place", "solid CdSe from the Materials Project", "solid GeTe from Alexandria", "solid Cu₅Ge₂Se₇ (structure by analogy)", "solid Cu₃GeTe₄ (structure by analogy)", "solid Cd₂GeSe₄ (structure by analogy)"]}, "opposite_growth": {"chemical_potentials_from_elements_at_0_K_eV": {"Ge": 0.0}, "in_equilibrium_with": ["the phases into which the crystal would decompose, in its place", "elemental Ge"], "adds_to_formation_energy_eV": 0.06}, "unpaired_electrons": {"-1": 1, "-2": 2}}, "structure": {"cell": {"a": 8.29, "b": 8.259, "c": 6.937, "beta": 125.91}, "sites": [["Cu", "4b", 0, 0.2365, 0], ["Cd", "2a", 0.4921, 0, 0.4749], ["Ge", "2a", 0.978, 0, 0.4824], ["Te", "2a", 0.3632, 0, 0.7678], ["Se", "2a", 0.8868, 0, 0.7536], ["Se", "4b", 0.3545, 0.2704, 0.2157]], "relaxed_in": "r²SCAN+rVV10", "starting_structure": "a calculated one from the Open Quantum Materials Database"}, "ground_state": {"method": "r²SCAN+rVV10", "program": "our DFT code", "energy_above_hull_meV_per_atom": 17, "magnetic_order": "none"}, "notes_on_the_results": {"notes": ["Charges from +2 to −4 were calculated, in a supercell of 48 atoms whose images lie 10.8 Å apart. There, at one mean-value k-point, away from Γ, VASP relaxed 43 defect structures with PBEsol, and then, with r²SCAN+rVV10, the best at each charge that the defect held. A relaxation stops, often at its first step in the second functional, once it is predicted to gain under 4 meV more in the first or 8 meV in the second, and that gain is counted. One that runs out of steps may have up to 50 meV left. The size correction (after Kumagai and Oba) uses a static permittivity of 12.7 to 13.5 by axis, from our DFT code's perturbation theory with r²SCAN. That functional gives this crystal a direct gap of only 0.16 eV, so the permittivity is a rough one, from a coarse k-mesh that avoids the points of high symmetry.", "Aligned by the mean electrostatic potential, HSE06's valence-band top lies 0.48 eV below r²SCAN+rVV10's, and its conduction-band bottom 0.17 eV above r²SCAN+rVV10's, whose gap is 0.15 eV with the supercell's settings. These values leave out spin–orbit coupling, which narrows the ground state's gap by 0.07 eV. Unless it is said below, a deep level stays put while those edges move, so its depth changes by that edge's shift.", "The level (0/−1) isn't given: a further hole may well be held like the one before it, but this method can't show how deeply. Whatever that state's energy, the charges +1 and −1 cross 0.12 eV above the valence-band top and 0.68 eV below the conduction-band bottom, so the acceptor level is at least that deep.", "At a charge of −2, with two unpaired electrons and 50% of the atoms' spin on one Te, three Se and three Cu, its 3 nearest Se (at first 2.41 Å away) move about 0.15 Å inwards, and its nearest Te (at first 2.59 Å away) moves about 0.3 Å inwards. At a charge of −1, with one unpaired electron and 57% of the atoms' spin on one Se, three Cu and one Te, its 3 nearest Se (at first 2.41 Å away) move by up to 0.7 Å inwards, and its nearest Te (at first 2.59 Å away) moves about 0.45 Å inwards, and one Se and one Te have formed a bond of 2.79 Å. At a charge of +2, one Te atom nearby moves 2.3 Å, into the empty site, and then has 3 Se at 2.60 to 2.64 Å.", "These energies put the crystal 17 meV per atom above its competing phases of other formulas, which is within the functional's error, so it is taken as level with them, which narrows the chemical potentials' range or fixes them.", "The following capture's numbers are only for information, and aren't settled, since the energy of one of its two charges isn't. At a charge of +1 the defect can capture a hole from the valence-band top, which frees 0.49 eV. The atoms then move, by 5.0 amu^½ Å in mass-weighted distance, and give 0.22 eV to phonons, so the emission peaks at 0.27 eV. By the forces that set off that motion, the phonons' mean energy is 13 meV, and so the Huang–Rhys factor is 16. That makes the band 0.13 eV wide at half its height in the cold, and 0.25 eV at 300 K. The two states' parabolas cross 0.09 eV up, which is the classical barrier to capture without light. Any error in HSE06's gap passes into these energies. This capture is at the level (+2/+1), 0.49 eV above the valence-band top and 0.30 eV below the conduction-band bottom. That isn't among the levels above, since the state at a charge of +1 misses being stable by 0.25 eV where it comes nearest. In that state, with one unpaired electron and 68% of the atoms' spin on one Te and three Se, one Te atom nearby moves 2.5 Å, into the empty site, and then has 3 Se at 2.66 to 2.71 Å.", "At a charge of −2 or above, the vacancy's holes can bond the anions around it in many ways. So further starting structures brought those anions together, or moved one towards the empty site. The most promising new structures, if any, were also relaxed in r²SCAN+rVV10, and count where it finds them clearly lower. A still lower one isn't ruled out. That near the conduction-band bottom, and at so high a charge, (−1/−2) may not lie in the gap at all, given the error of the correction for the cell's size.", "These further numbers aren't settled. By r²SCAN+rVV10's own states, at +2, +1, 0, −1, −2, −3 and −4, (0/−1) lies 0.13 eV inside the valence band, and (+2/−1) lies 0.24 eV above the valence-band top. A carrier in a wide orbital is counted from its band edge there, and moves with it from r²SCAN to HSE06. The energy of so spread a hole depends on the cell. At its one k-point, the perfect crystal's highest filled level lies 0.10 eV below the valence-band top.", "Whether a charge more positive than 0 is stable isn't known, since that turns on an energy that this method can't give.", "These numbers aren't settled, and are only for information. The charges that came out stable are +2, −1 and −2. With the Fermi level at the valence-band top, the formation energy came out at 2.62 eV at a charge of +1 and 2.81 eV or less at 0. A bound isn't a run's energy, but that of the next charge with a weakly bound carrier added. Counted from the valence-band top, the runs put the level (+2/−1) at 0.24 eV.", "With the Fermi level at the valence-band top, the formation energy is 6.25 eV at a charge of −4. By these runs that charge is never stable, and in a larger cell the defect may not keep it.", "The size correction reaches 1.9 eV, so the energy at a charge of −3 is less sure. Each charge's spin was chosen at a k-point that splits degenerate levels, and in PBEsol unless another came close there, so a higher one may be the true one. At a charge of +2 it has in effect become Te on Ge's site beside a vacancy of Te. No barrier to that change was calculated, so a plain vacancy may persist, with other levels. Only the nearest neighbours are listed, so longer bonds may be left out."], "on_the_method": {"known_error": "This sort of defect wasn't checked systematically, but donors' levels deeper than 0.1 eV were 0.4 eV from measured ones on average, and anion vacancies' 0.6 eV; formation energies were 0.5 eV off for Schottky and Frenkel pairs, nearly all in halides, and a like calculation of neutral oxygen vacancies was 0.8 eV off."}}, "run_times": {"this_property": ["Our DFT code, r²SCAN single point, 2 runs (8 atoms): 12 s (60 k-points) and 26 s (200 k-points) on 4 vCPUs (AMD EPYC).", "Our DFT code, r²SCAN single point with band energies (8 atoms, 128 k-points, bands at 172 k-points): 19 s on 16 vCPUs (AMD EPYC).", "Our DFT code, r²SCAN single point with band energies (8 atoms, 128 k-points, bands at 15 k-points): 20 s on 4 vCPUs (AMD EPYC).", "Our DFT code, HSE06 single point with band energies, 2 runs (8 atoms, 75 k-points): 2.6 min (bands at 5 k-points) and 2.8 min (bands at 3 k-points) on 16 vCPUs (AMD EPYC).", "Our DFT code, HSE06 single point (8 atoms, 75 k-points): 73 s on 16 vCPUs (AMD EPYC).", "Our DFT code, r²SCAN single point with band energies (8 atoms, 100 k-points, bands at 4 k-points): 16 s on 4 vCPUs (AMD EPYC).", "Our DFT code, r²SCAN DFPT permittivity and Born charges with their ground state (8 atoms, 45 k-points): 3.2 min on 16 vCPUs (AMD EPYC).", "Our DFT code, r²SCAN DFPT Γ-point phonons with their ground state (8 atoms, 45 k-points): 16 min on 16 vCPUs (AMD EPYC).", "pydefect, finite-size charge corrections, 41 runs: 2 to 4 s each on 4 vCPUs (AMD EPYC), summing to 1.8 min.", "Its runs, timed or not, include those on the perfect crystal, and any on an element, but not those behind its hull of competing phases."]}}